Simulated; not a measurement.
{"formula": "AgV2Br6", "space_group": "P-31m", "property": "band gap", "method": {"name": "HSE06, without phonons or spin–orbit coupling", "program": "dft", "known_error": "In our tests on 44 magnetic insulators of 3d metals, HSE06 missed the measured gap, mostly an edge of absorption, by 0.7 eV on average, and was usually too wide."}, "notes": ["The least direct gap is taken within one spin.", "HSE06's band edges were sought on its k-mesh, at points where the ground state's bands lie at or near their edges, and where its own levels pointed to a narrower gap. So a place that symmetry doesn't fix is usually taken from those bands, and is only rough.", "HSE06 can hold up moments and open a false gap in a compound that is really a metal, as many with one d electron or a mixed valence are.", "Coordinates of k are in the reciprocal axes of the conventional cell.", "The remaining notes are on the crystal's structure and ground state.", "r²SCAN+U+rVV10 can choose the wrong magnetic order, or give one to a crystal that really has none."], "caution": "Some of these results are doubtful; see the notes after them.", "structure": {"cell": {"a": 6.578, "c": 6.186}, "sites": [["Ag", "1a", 0, 0, 0], ["V", "2d", "1/3", "2/3", 0.5], ["Br", "6k", 0.3563, 0, 0.2612]], "relaxed_in": "r²SCAN+U+rVV10 (U = 1 eV on V)", "starting_structure": "a calculated one from the Alexandria database"}, "values": {"band_gap_eV": 1.07, "gap_type": "indirect, but nearly direct", "valence_top_at": "near k = (0.25, 0.25, 0.5)", "conduction_bottom_at": "M", "least_direct_gap_eV": 1.09, "least_direct_gap_at": "M", "sizes_of_the_largest_moments_within_atomic_spheres_μB": {"V": 2.52}}, "ground_state": {"method": "r²SCAN+U+rVV10", "program": "dft", "energy_above_hull_meV_per_atom": 27, "band_gap_eV": 0.0, "magnetic_order": "ferromagnetic"}, "notes_on_the_results": {"notes": ["Both edges belong to the majority spin.", "HSE06's state is the lower of two that were found with the d or f orbitals filled differently, by 17 meV per atom.", "The structure was relaxed as a metal's, since r²SCAN+U+rVV10 leaves it no gap.", "The remaining notes are on the crystal's structure and ground state.", "In its magnetic order, a distortion strains the crystal by up to 0.4% and shifts atoms by up to 0.02 Å, which is averaged out in the structure that is given.", "The crystal comes out as a metal with its U, which suits insulators: a U favours moments, and an order of charges or orbitals that would open a gap can be missed."]}, "run_times": {"this_property": ["HSE06 single point with band energies, 3 runs (9 atoms, 64 k-points, spin-polarised): from 65 s to 1.9 min (both of those: bands at 11 k-points) on 16 vCPUs (Intel Xeon), summing to 4.7 min.", "PBEsol+U single point, 2 runs (9 atoms, 12 k-points, spin-polarised): 10 s each on 4 vCPUs (Intel Xeon).", "PBEsol+U search for the lowest filling of the orbitals (9 atoms, 12 k-points, spin-polarised, light settings): 2.6 min on 4 vCPUs (Intel Xeon).", "Together these used 88 vCPU-minutes."]}}